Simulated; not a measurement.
{"series": "XPS lines: the dangling bonds of one stack, in a stack of Al₂O₃ on Al₀.₂₅Ga₀.₇₅N(0001)", "what_changes": "its site. The atom with the hole differs too, as each member says", "about": "These values are gathered from the members' own records, and the series may have further members that aren't given here. A pair of members is compared in the methods that have both. The methods disagree on it if two put it in opposite orders, each by more than any stated margin, and it's otherwise too close to tell if one is within that margin. Signs are counted likewise. A percentage is null where the mean size is within the margin. Agreement between methods doesn't show that they're right.", "quantities": [{"quantity": "the change that the defect makes in an atom's N 1s binding energy, in eV, with the defect in charge −1", "methods_and_checks": ["XPS binding energies by ΔSCF in VASP 6.6.1, with plane waves to 420 eV and PAW potentials, in the screened hybrid HSE06, the meta-GGA r²SCAN and the GGA PBEsol, each self-consistent. A binding energy is the total energy with one core electron taken from one atom, less the ground state's, with the atoms held. The valence electrons relax about the hole. The hole is spherical and has no spin, and the other core electrons are frozen, so there are no multiplets, spin–orbit splittings, satellites or widths. The structures were relaxed beforehand in our DFT code's HSE06. The runs have the one k-point (¼, ¼, ¼). The electron leaves the cell, and the hole's periodic images are removed by this study's own solution of Komsa and Pasquarello's model, with the layers' calculated optical permittivities. That leaves a lone hole at its nearest interface, with the thick layer on each side going on for ever, and with any layer of under 8.5 Å between them as it is. No layer has free carriers. The defect has the lowest form that a search found near its site, from starts that were built by rule or proposed by learned potentials. It's named as it was built, and its bonds show what it became. Only a few of the added and near atoms have a hole. Most near ones were picked for a bond to an added atom or for the largest change of their potential in our DFT code, so they aren't typical. Each charge has the spin that a search for lower electronic states found in our DFT code, and keeps it with the hole. Of the charges that stayed at the defect, those given are up to three that HSE06 has lowest as the Fermi level crosses the gap of Al₀.₂₅Ga₀.₇₅N, with the one at its top, and the neutral one of a bare O vacancy. None under −4 was tried, and those over +4 only for some impurities and added protons. The defect's own images are removed by that model too, with static permittivities, and its cell is lined up with the clean stack at the far atoms. Each binding energy is calculated as a difference from the same line in a gas, and put on an absolute scale by the measured N 1s at 405.56 eV in NH₃ (as given in Huang, J. Chem. Theory Comput., 20, 7990, 2024). A shift uses no measured value. The valence edge of Al₀.₂₅Ga₀.₇₅N is its bulk's, at the layer's middle in the clean stack, in each functional's own bands, and a crystal's includes spin–orbit coupling. Its distance from this cell's last filled level is our DFT code's, with r²SCAN's for PBEsol. A measurement from the Fermi level is higher by that level's height over the edge. Against measurements, this study's HSE06 values (r²SCAN's at metals) were off on average by 0.32 eV (28.4%) in 55 shifts of atoms at interfaces or defects (with the right sign in 50 of the 51 of 0.3 eV or more), 0.33 eV (12.1%) in 16 shifts between layers (with the right sign in 16 of the 16 of 0.3 eV or more) and 0.42 eV (42% of a typical shift of 1 eV) in 38 lines counted from another element's or from a metal's Fermi level. Our marks are 25% with nine right signs in ten for each of the first two groups, and 0.5 eV for the third. By those, the first misses. Without GeO₂'s values, whose miss led us to change Ge's PAW file, the first group was 0.29 eV (26.6%) off, and the first misses. 49 more measured values have no calculated one. A measured peak's assignment to a bonding is itself often inferred, and some were measured on another shell, as Ga's and Ge's 3d. As a test of the frozen core, HSE06's shifts between gas molecules were set against all-electron ΔSCF in PySCF: N 1s was, on average over 5 shifts, 0.07 eV (2%) off. Each value is one atom's, in one small model, and atoms of one bonding differ by a few tenths of an eV in a glass. The core is frozen but for the hole."], "members": [{"member": "a dangling bond on N, backed by three Al (built at H168), 1.3 Å into the Al₀.₂₅Ga₀.₇₅N from interface 2: N6, 0.0 Å from the defect's centre, with bonds to three Al", "HSE06": -2.88, "r²SCAN": -2.86, "PBEsol": -2.65}, {"member": "a dangling bond on N, backed by three Al (built at H168), 1.3 Å into the Al₀.₂₅Ga₀.₇₅N from interface 2: N7, 3.2 Å from the defect's centre, with bonds to two Al and two Ga", "HSE06": -0.33, "r²SCAN": -0.32, "PBEsol": -0.3}, {"member": "a dangling bond on N, backed by three Ga (built at H166), 1.0 Å into the Al₀.₂₅Ga₀.₇₅N from interface 2: N1, 0.0 Å from the defect's centre, with bonds to three Ga", "HSE06": -2.62, "r²SCAN": -2.57, "PBEsol": -2.39}], "agreement": {"margin": 0.1, "all methods": {"on_each_member's_sign": {"agree": 3, "disagree": 0}, "on_each_pair's_order": {"agree": 3, "disagree": 0}}, "r²SCAN against HSE06": {"on_each_member's_sign": {"agree": 3, "disagree": 0}, "on_each_pair's_order": {"agree": 3, "disagree": 0}, "mean_difference": 0.0267, "mean_absolute_difference_as_percent_of_the_mean_size": 1.4, "mean_absolute_difference_in_changes_between_members_as_percent_of_their_mean_size": 1.6}, "PBEsol against HSE06": {"on_each_member's_sign": {"agree": 3, "disagree": 0}, "on_each_pair's_order": {"agree": 3, "disagree": 0}, "mean_difference": 0.163, "mean_absolute_difference_as_percent_of_the_mean_size": 8.4, "mean_absolute_difference_in_changes_between_members_as_percent_of_their_mean_size": 7.8}}}]}